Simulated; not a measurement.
{"formula": "La3BiS6", "space_group": "R-3", "property": "lattice thermal conductivity", "of": {"temperature_K": 600}, "method": {"name": "the phonons' Boltzmann equation with three-phonon, four-phonon and isotope scattering, and wave-like tunnelling between branches, on forces from r²SCAN+rVV10", "program": "The DFT code, phono3py 4.13 and FourPhonon 1.3, with our own scripts for the force constants", "known_error": "In our test of r²SCAN near 300 K on 7 crystals with such strongly damped phonons, it was typically a factor of 1.4 from the measured value, and mostly too low."}, "notes": ["The crystal is taken as perfectly ordered, and any mixing of its elements on one kind of site, as in a solid solution, would usually lower the conductivity, and greatly if their masses differ widely.", "The conductivity is a mean over directions, for the perfect lattice as it is at 0 K, whether or not that survives to this temperature.", "The force constants were fitted to the forces in 70 randomly displaced supercells, with Born charges found by perturbation theory with r²SCAN.", "The strongest bonds set the cubic forces' share, which says little of a loosely held atom.", "The carriers' medians are weighted by the heat that each mode carries, and that of the free path needn't be the product of the other two. These medians follow whichever modes still carry the heat, so more scattering can raise them.", "Branches are counted from the lowest at each wavevector.", "The phonons' mesh has 375 wavevectors, and a listed mode's share of the heat is that of all its equivalent wavevectors together. The modes nearest Γ also stand for the longer waves that the mesh misses, so their shares, and those of the lowest frequencies, depend on the mesh.", "Tunnelling between branches is in the conductivity, and is left out of the shares of the heat and of the medians.", "An element's sites are numbered in the order in which the structure lists them.", "Wavevectors q are in the reciprocal axes of the conventional cell.", "The vibrations are calculated without spin–orbit coupling, which can shift them with such heavy atoms.", "The remaining notes are on the crystal's structure and ground state.", "Without spin–orbit coupling, the gap in r²SCAN+rVV10 of a compound of Pb, Bi or Po can be far wider than the real one, as it is in PbTe and Bi₂Te₃.", "With spin–orbit coupling a gap in r²SCAN+rVV10 is usually too narrow, so it needn't be nearer the real one than the gap without."], "caution": "Some of these results are doubtful; see the notes after them.", "structure": {"cell": {"a": 11.995, "c": 14.15}, "sites": [["La", "18f", 0.0471, 0.2689, 0.2036], ["Bi", "3a", 0, 0, 0], ["Bi", "3b", 0, 0, 0.5], ["S", "18f", 0.0222, 0.2124, 0.4009], ["S", "18f", 0.031, 0.1912, 0.876]], "relaxed_in": "r²SCAN+rVV10", "starting_structure": "a calculated one from the Alexandria database"}, "values": {"conductivity_W_per_m_K": 1.4, "conductivity_by_axis_W_per_m_K": {"a": 1.5, "b": 1.5, "c": 1.3}, "isotopically_pure_conductivity_W_per_m_K": 1.4, "conductivity_in_100_nm_grains_W_per_m_K": 1.1, "conductivity_by_axis_within_one_100_nm_grain_W_per_m_K": {"a": 1.1, "b": 1.1, "c": 0.96}, "frequency_below_which_heat_is_carried_in_100_nm_grains_cm-1": {"50%": 34, "90%": 102}, "percent_of_heat_by_the_lowest_three_branches_in_100_nm_grains": 60, "lattice_thermal_diffusivity_mm2_per_s": 1.0, "isochoric_heat_capacity_MJ_per_m3_K": 1.39, "heat_carriers": {"median_free_path_nm": 30, "median_speed_km_per_s": 1.8, "median_lifetime_ps": 14, "percent_of_heat_capacity_that_carries_half_the_heat": 0.54}, "frequency_below_which_heat_is_carried_cm-1": {"50%": 29, "90%": 93}, "percent_of_heat_by_frequency_cm-1": {"0 to 20": 27, "20 to 40": 42, "40 to 60": 12, "60 to 80": 5, "80 to 100": 6, "100 to 120": 3, "over 120": 5}, "percent_of_heat_by_branch": {"1": 21, "2": 30, "3": 20, "4": 3, "5": 3, "6": 3, "7 to 60": 20}, "modes_that_carry_the_most_heat": [{"branch": 3, "at": "q = (1/5, 0, 0)", "equivalent_wavevectors": 6, "frequency_cm-1": 28, "speed_km_per_s": 4.2, "lifetime_ps": 20, "percent_of_heat": 7.3}, {"branch": 2, "at": "q = (1/5, 0, 0)", "equivalent_wavevectors": 6, "frequency_cm-1": 14, "speed_km_per_s": 2.2, "lifetime_ps": 63, "percent_of_heat": 6.1}, {"branch": 3, "at": "q = (0, 1/5, 1/5)", "equivalent_wavevectors": 6, "frequency_cm-1": 34, "speed_km_per_s": 4.1, "lifetime_ps": 14, "percent_of_heat": 4.0}, {"branch": 1, "at": "q = (1/5, 0, 0)", "equivalent_wavevectors": 6, "frequency_cm-1": 12, "speed_km_per_s": 1.8, "lifetime_ps": 53, "percent_of_heat": 3.5}, {"branch": 3, "at": "q = (1/5, 0, 1/5)", "equivalent_wavevectors": 6, "frequency_cm-1": 33, "speed_km_per_s": 4.0, "lifetime_ps": 13, "percent_of_heat": 3.4}, {"branch": 2, "at": "q = (1/5, 0, 1/5)", "equivalent_wavevectors": 6, "frequency_cm-1": 17, "speed_km_per_s": 2.1, "lifetime_ps": 40, "percent_of_heat": 2.9}, {"branch": 2, "at": "q = (0, 1/5, 1/5)", "equivalent_wavevectors": 6, "frequency_cm-1": 16, "speed_km_per_s": 2.1, "lifetime_ps": 36, "percent_of_heat": 2.6}, {"branch": 1, "at": "q = (0, 0, 1/5)", "equivalent_wavevectors": 2, "frequency_cm-1": 9, "speed_km_per_s": 1.8, "lifetime_ps": 160, "percent_of_heat": 2.5}], "heat_capacity_weighted_anharmonic_linewidth_percent_of_frequency": 4.6, "cubic_forces_at_classical_thermal_displacements_percent_of_harmonic": 27, "four_phonon_percent_of_heat_carrying_phonons_scattering": 10, "tunnelling_percent_of_conductivity": 21}, "ground_state": {"method": "r²SCAN+rVV10", "program": "dft", "energy_above_hull_meV_per_atom": 78, "magnetic_order": "none"}, "notes_on_the_results": {"notes": ["The conductivity would be 9% higher without four-phonon scattering, and unchanged in the relaxation-time approximation.", "Our own correction for the longest sound waves, which phono3py's mesh samples poorly, gives 13% of the conductivity.", "The grains' walls are taken to scatter every phonon. The conductivity in grains includes 0.30 W/(m K) of tunnelling, which was calculated again with the walls' scattering added to the modes' widths. The values by axis within one grain include tunnelling.", "Tunnelling isn't calculated again for the mean values without four-phonon scattering and with one isotope of each element, but is held at 0.30 W/(m K).", "By the fitted force constants, the lowest optical mode at Γ is 43 cm⁻¹, with 45% of its kinetic energy on La, 31% on Bi (22% on Bi1) and 24% on S (16% on S2); and the lowest mode of the waves that double the cell, at q = (1/2, 0, 1/2), is 32 cm⁻¹, with 49% of its kinetic energy on La, 30% on Bi (30% on Bi2) and 20% on S (15% on S1). Under 40 cm⁻¹ the fit can be off by tens of cm⁻¹, and can hide a weak instability. A mode can be low because its atoms are heavy, so these shares needn't show which atom is held most loosely.", "At 600 K its phonons are strongly damped. Heat then also shifts their frequencies, which is left out, and can change the value by a third or more.", "A separate calculation of its harmonic spectrum, by frozen waves, found no imaginary mode at its own wavevectors."]}, "run_times": {"this_property": ["Drawing of randomly displaced supercells: 2 s on 4 vCPUs (AMD EPYC).", "r²SCAN+rVV10 single point, 74 runs: from 13 s (80 atoms, 2 k-points) to 72 s (100 atoms, 2×2×2 k-mesh) on 16 vCPUs (AMD EPYC), summing to 31 min.", "r²SCAN DFPT permittivity and Born charges with their ground state (20 atoms, 32 k-points, further k-points of its own for the field's response): 34 s on 16 vCPUs (AMD EPYC).", "phono3py and FourPhonon, phonon Boltzmann transport with three-phonon scattering and randomly sampled four-phonon processes, after a fit of force constants to given forces (20 atoms, 375 three-phonon q-points): 9.2 min on 16 vCPUs (Intel Xeon).", "Together these used 11 vCPU-hours."]}}